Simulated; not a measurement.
{"material": "amorphous In₅₅Ga₂₁Sn₁₄W₁₀ oxide", "nominal_atomic_percent": {"Ga": 7.72, "In": 20.22, "O": 63.24, "Sn": 5.15, "W": 3.68}, "how_its_cells_were_made": "The learned potential PET-MAD-S 1.6 cooled 6 melts of about 100 atoms (starting temperature 3100 to 3500 K) at 70 to 200 K/ps, with its pressure corrected to DFT's, to 45% of their starting temperature, and then to 300 K in a few ps. VASP, in r²SCAN+rVV10 without spin, then relaxed each glass's atoms and volume at 0 K. Springs kept the hot anions from pairing. So fast a quench leaves more disorder than a real glass has, and the composition may really crystallise or unmix.", "cells": 6, "density": {"method": "The volume that VASP's r²SCAN+rVV10 gave after the learned potential's quench.", "known_error": "It was 4% from the measured density (root mean square) in 45 oxide glasses and dense films.", "g_per_cm3": 6.64}, "thermal_conductivity": {"method": "Calculated by the harmonic theory of Allen and Feldman, in r²SCAN+rVV10 without spin, by our plane-wave PAW DFT code. That relaxed each cell's atoms again at its volume, to 0.003 eV/Å, and found its force constants by perturbation theory, at 500 eV and Γ. They were interpolated to 4×4×4 wavevectors, with the long-ranged forces of the Born charges. A mode's diffusivity sums its couplings to the others by the heat flux, and we gave that sum's delta function a Gaussian's standard deviation of 1 to 1.1 meV, which is four spacings of the lower half of the modes. The modes have Bose–Einstein statistics, and the structure is frozen at every temperature. Anharmonicity, the long free paths of sound waves, any electrons' heat and a film's interfaces are left out.", "known_error": "It usually reads low, and it failed its check on films. For about 55 bulk oxide glasses at room temperature, it gave a median 0.8 of the measured value, and 0.65 to 1.1 for eight in ten. About a quarter of those were measured as diffusivities, which we multiplied by our own heat capacities. For 19 oxide and nitride films the median was 0.8 too, but that range was 0.5 to 1.6, and it predicted the changes between one laboratory's films no better than assuming none. In–Zn and In–Ga–Zn oxides read 0.45 to 0.75, and no oxide of Hf or Zr could be checked. Other temperatures are nearly unchecked, and the cold values can be much lower still, as Si₃N₄'s was at 100 K.", "numerical_tests": "In tests on three to fourteen oxide cells each, other k-points, a higher cutoff or HSE06 moved the value at 300 K by under 2%. Twice the atoms moved Al₂O₃'s by 2%, and SiO₂'s by −1 ± 8%. VASP's force constants, with our own sum, agreed within 3% in two cells.", "at_300_k_w_per_m_k": 0.75, "its_standard_error_over_the_cells": 0.01, "by_cell_at_300_k_w_per_m_k": {"1": 0.721, "2": 0.765, "3": 0.716, "4": 0.775, "5": 0.725, "6": 0.797}, "thermal_diffusivity_at_300_k_mm2_per_s": 0.304, "by_temperature_w_per_m_k": {"100 K": 0.42, "150 K": 0.552, "200 K": 0.642, "250 K": 0.705, "300 K": 0.75, "400 K": 0.805, "500 K": 0.835, "600 K": 0.852}}, "minimum_thermal_conductivity": {"method": "Cahill and Pohl's formula, for comparison, with the speeds of sound from Voigt's averages of VASP's r²SCAN+rVV10 elastic constants. For those a learned potential proposed how the ions follow a strain.", "known_error": "For about 75 oxides and nitrides, the value at 300 K was a median 1.0 times the measured one, and 0.7 to 1.6 for eight in ten. Such cells' Young's moduli average about a fifth under the measured ones, so the speeds are probably a tenth low.", "longitudinal_and_transverse_speeds_km_per_s": [4.85, 2.48], "at_300_k_w_per_m_k": 0.9, "at_high_temperature_w_per_m_k": 0.99}, "thermodynamics": {"method": "Our harmonic sums over the same r²SCAN+rVV10 modes of our DFT code, at constant volume.", "known_error": "They weren't checked against measurements. They leave out anharmonicity, expansion, the glass transition and the configurational entropy.", "heat_capacity_j_per_g_k": {"100 K": 0.165, "150 K": 0.24, "200 K": 0.297, "250 K": 0.34, "300 K": 0.371, "400 K": 0.411, "500 K": 0.434, "600 K": 0.448}, "vibrational_entropy_at_300_k_j_per_k_and_mole_of_atoms": 21.2, "zero_point_energy_mev_per_atom": 65.7}, "vibrations": {"method": "Our sums over the same harmonic r²SCAN+rVV10 modes and Allen–Feldman diffusivities of our DFT code, with the cells pooled. A participation ratio is 1 where all atoms share a mode's energy equally.", "known_error": "They weren't checked against measurements. In four cells of various glasses, VASP's wavenumbers agreed within about 5 cm⁻¹ (root mean square). So small a cell describes the lowest band poorly, and overstates a localised mode's participation ratio.", "columns": ["per cent of the modes", "their mean diffusivity in mm²/s", "per cent of the conductivity at 300 K", "their mean participation ratio at Γ", "per cent of the infrared intensity at Γ, by the Born charges of every cell"], "by_wavenumber_per_cm": {"0 to 50": [2.0, 0.748, 6.5, 0.18, 0.4], "50 to 100": [8.8, 0.465, 17.3, 0.27, 1.2], "100 to 150": [11.0, 0.393, 18.1, 0.32, 2.5], "150 to 200": [9.9, 0.353, 14.1, 0.38, 4.0], "200 to 250": [8.9, 0.288, 10.1, 0.39, 6.7], "250 to 300": [7.7, 0.23, 6.6, 0.36, 6.9], "300 to 350": [6.4, 0.2, 4.5, 0.3, 7.2], "350 to 400": [6.0, 0.197, 3.9, 0.26, 8.5], "400 to 450": [6.0, 0.225, 4.1, 0.25, 12.0], "450 to 500": [5.8, 0.238, 3.9, 0.24, 11.4], "500 to 550": [5.8, 0.24, 3.6, 0.23, 8.9], "550 to 600": [5.1, 0.215, 2.6, 0.2, 8.1], "600 to 650": [5.1, 0.202, 2.2, 0.18, 6.3], "650 to 700": [3.9, 0.18, 1.4, 0.14, 4.1], "700 to 750": [3.2, 0.131, 0.7, 0.11, 3.5], "750 to 800": [1.8, 0.101, 0.3, 0.07, 2.8], "800 to 850": [0.9, 0.11, 0.1, 0.05, 2.6], "850 to 900": [0.7, 0.056, 0.0, 0.04, 1.3], "900 to 950": [0.7, 0.015, 0.0, 0.03, 1.0], "950 to 1000": [0.3, 0.007, 0.0, 0.02, 0.5]}}, "dielectric_response": {"method": "Perturbation theory in r²SCAN+rVV10 by our DFT code, on a shifted 2×2×2 mesh, with the ions' part from the harmonic modes at Γ. One soft mode can dominate that part in a cell, so these are medians over every cell.", "known_error": "These weren't themselves checked against measurements. In 356 oxide cells both constants were a median 2% above those of a method in VASP, whose static constant erred by about 25% against measured oxides. That one was 1.6 to 1.8 times too high for five of nine films with much La or Zr, and only 0.4 to 0.6 of the four highest measured constants, those of Nb₂O₅, SrTa₂O₆, LaLuO₃ and a bismuth borate.", "electronic_dielectric_constant": 4.27, "static_dielectric_constant": 18.3, "mean_born_charges_e": {"Ga": 3.05, "In": 3.37, "O": -2.12, "Sn": 4.12, "W": 5.76}}, "notes_on_the_results": {"remarks": ["1 of the 6 melts showed Bragg peaks at first, and ended amorphous only when cooled again, faster."]}, "run_times": ["r²SCAN+rVV10 relaxation, perturbation theory with a field and Allen–Feldman sums in our DFT code, 6 runs (97 to 101 atoms): 608 to 729 s each on 16 vCPUs (AMD EPYC)."]}